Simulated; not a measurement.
{"material": "amorphous Si₇₂Zr₂₀B₈ oxide", "family": "silicate glasses and oxynitrides", "design": {"base": "Si", "second": "B", "second_percent": 8, "third": "Zr", "third_percent": 20, "fourth": null, "fourth_percent": 0, "nitrogen": 0}, "nominal_atomic_percent": {"B": 2.7, "O": 66.22, "Si": 24.32, "Zr": 6.76}, "method": "One cell of this glass, which learned potentials quenched from the melt and DFT then relaxed. One cell's values scatter about the glass's. Springs kept the hot anions from pairing. So fast a quench leaves more disorder than a real glass has, and the composition may really crystallise or unmix. VASP then calculated the cells in r²SCAN+rVV10 at one k-point, without spin. A cell counts as relaxed if no force is over 0.15 eV/Å. A learned potential proposes how the ions follow a strain or a field, and directions in which it slides are pinned. That can leave one cell's modulus a fifth too high. The moduli are Voigt's averages, an upper bound. Neighbours are counted within 1.32 times the cation's usual distance to its three nearest anions, and their means are over the cations. The mean bond length averages each kind of bond's median. The formation energy is from the elements' crystals and molecules, whose runs had their own cutoff and k-meshes, with no correction. The electrons' responses are plain r²SCAN's. The spectrum is of independent electrons on a finer mesh, with the empty bands raised by HSE06's shift. Tauc's line is fitted where α is 30,000 to 200,000 per cm, and no gap is given where it ends well below the cells' lowest transitions. The index is at 633 nm, from ε∞ in a finite field, with that spectrum's dispersion.", "check_against_measurements": {"summary": "Against measurements on dense films and bulk glasses of oxides and oxynitrides, this method's mean error, and its root-mean-square error in a change, were: density 1% low and 5% (45 cases); Young's modulus 18% low and 21% (29 cases); index 1% high and 3% (34 cases); dielectric constant κ 3% low and 37% (76 cases); Tauc gap 13% low and 23% (31 cases, and 1 with no value). Over amorphous materials of all sorts, they were 1% high and 2% for 50 bond lengths, and 1% high and 13% for 53 coordination numbers. No formation energy or thermal conductivity was compared.", "properties": {"density": {"bar": "met", "least_change_taken_as_resolved": "12%"}, "Young's modulus": {"bar": "missed, with an error in a change of 21% (23% among films), against a bar of 11% and 64% for predicting no change", "least_change_taken_as_resolved": "26%"}, "refractive index": {"bar": "missed, with an error in a change of 4.1% among films, against a bar of 3.5% and 19% for predicting no change", "least_change_taken_as_resolved": "7%"}, "dielectric constant κ": {"bar": "missed, with an error in a change of 37% (45% among films), against a bar of 15% and 90% for predicting no change", "least_change_taken_as_resolved": "57%"}, "Tauc gap": {"bar": "missed, with an error in a change of 23%, against a bar of 9% and 39% for predicting no change", "least_change_taken_as_resolved": "26%"}, "mean bond length": {"bar": "missed, with an error in a change of 2.7% among films, against a bar of 2% and 22% for predicting no change", "least_change_taken_as_resolved": "4%"}, "mean coordination number": {"bar": "missed, with an error in a change of 13% (15% among films), against a bar of 10% and 69% for predicting no change", "least_change_taken_as_resolved": "17%"}}}, "atoms_in_the_cell": {"B": 2, "O": 65, "Si": 24, "Zr": 7}, "density_g_per_cm3": 2.557, "youngs_modulus_gpa": 50.208, "mean_coordination": 4.061, "mean_bond_length_angstrom": 1.695, "formation_energy_ev_per_atom": -3.058, "static_dielectric_constant": 4.822, "refractive_index": 1.546, "tauc_gap_ev": 6.271, "bulk_modulus_gpa": 24.569, "shear_modulus_gpa": 21.652, "electronic_dielectric_constant": 2.352, "hse06_gap_between_levels_at_gamma_ev": 5.431, "failures": [], "structure_from_the_learned_potential": {"cubic_cell_side_angstrom": 11.559, "positions_angstrom": {"B": [[8.749, 2.288, 3.077], [10.58, 5.496, 6.5]], "O": [[4.986, 7.235, 0.632], [9.366, 5.533, 10.839], [0.338, 4.755, 11.474], [4.747, 10.796, 7.676], [5.364, 4.0, 3.619], [7.826, 4.491, 8.965], [7.74, 6.669, 6.695], [9.858, 2.867, 3.575], [1.402, 2.458, 7.546], [4.589, 9.035, 5.679], [11.473, 0.28, 4.276], [3.389, 3.486, 6.223], [9.834, 7.867, 3.1], [2.206, 2.909, 11.528], [8.7, 0.409, 10.375], [1.246, 8.921, 7.343], [6.176, 8.634, 7.848], [11.196, 2.197, 0.013], [0.964, 3.409, 5.141], [3.807, 1.657, 1.733], [3.878, 0.154, 9.935], [11.285, 7.068, 0.493], [4.785, 11.55, 3.525], [0.685, 9.464, 3.216], [2.182, 11.497, 2.843], [4.004, 4.235, 1.34], [4.28, 6.338, 2.908], [0.753, 3.404, 2.155], [11.348, 11.057, 6.78], [2.851, 4.398, 3.756], [4.085, 8.894, 2.545], [6.91, 8.686, 3.548], [7.006, 10.057, 9.903], [9.113, 11.519, 5.484], [10.326, 5.273, 5.21], [8.977, 9.045, 6.411], [6.461, 7.521, 10.15], [2.659, 4.444, 8.54], [7.556, 5.407, 3.678], [4.071, 2.21, 8.404], [3.401, 6.043, 10.284], [6.706, 5.262, 11.281], [6.715, 10.377, 5.904], [2.39, 7.36, 1.231], [1.176, 7.61, 9.682], [7.505, 2.673, 3.502], [0.678, 6.158, 3.376], [11.196, 4.465, 7.238], [8.137, 11.215, 7.894], [10.271, 6.685, 7.168], [8.822, 1.349, 2.064], [4.717, 2.465, 10.968], [6.853, 3.933, 5.785], [1.899, 10.533, 5.316], [8.279, 3.195, 11.242], [2.192, 11.299, 7.859], [10.674, 1.962, 6.284], [3.138, 9.267, 9.175], [2.985, 6.989, 7.862], [5.078, 5.434, 8.148], [6.325, 1.054, 9.379], [10.021, 5.164, 1.862], [8.58, 8.109, 8.754], [3.037, 1.826, 4.297], [7.589, 7.314, 1.042]], "Si": [[1.283, 10.452, 6.81], [1.15, 10.827, 3.885], [3.501, 0.845, 3.092], [2.902, 3.09, 7.719], [0.736, 3.207, 0.587], [8.274, 10.518, 6.433], [2.107, 8.188, 8.494], [3.694, 2.806, 0.622], [8.019, 4.621, 10.562], [6.428, 6.834, 0.045], [4.161, 4.738, 2.885], [3.613, 5.746, 8.701], [5.512, 9.669, 6.815], [3.93, 7.487, 1.818], [10.647, 0.458, 5.66], [7.093, 8.61, 9.193], [8.945, 7.622, 7.227], [3.478, 10.769, 8.688], [0.221, 3.086, 6.612], [10.491, 5.638, 0.415], [7.539, 11.505, 9.381], [4.789, 1.487, 9.68], [2.598, 3.258, 4.834], [6.896, 4.015, 4.16]], "Zr": [[1.689, 6.453, 11.154], [9.303, 1.657, 0.205], [11.11, 4.428, 3.498], [0.118, 7.724, 2.506], [8.031, 7.198, 2.96], [5.271, 9.663, 3.906], [6.838, 5.072, 7.369]]}}, "structure_relaxed_by_dft": {"cubic_cell_side_angstrom": 11.553, "positions_angstrom": {"B": [[8.744, 2.267, 3.09], [10.587, 5.512, 6.496]], "O": [[4.979, 7.239, 0.625], [9.339, 5.534, 10.838], [0.311, 4.737, 11.465], [4.75, 10.785, 7.675], [5.356, 3.999, 3.612], [7.825, 4.472, 8.964], [7.751, 6.662, 6.684], [9.853, 2.85, 3.59], [1.41, 2.461, 7.544], [4.577, 9.027, 5.663], [11.479, 0.302, 4.275], [3.386, 3.512, 6.223], [9.843, 7.851, 3.088], [2.21, 2.928, 11.511], [8.697, 0.377, 10.365], [1.242, 8.925, 7.349], [6.17, 8.612, 7.822], [11.189, 2.178, 0.022], [0.965, 3.407, 5.139], [3.799, 1.682, 1.737], [3.879, 0.162, 9.934], [11.27, 7.055, 0.501], [4.806, 0.01, 3.522], [0.684, 9.47, 3.229], [2.196, 11.499, 2.847], [3.998, 4.26, 1.33], [4.281, 6.35, 2.91], [0.766, 3.402, 2.154], [11.337, 11.059, 6.772], [2.845, 4.403, 3.748], [4.072, 8.909, 2.532], [6.901, 8.65, 3.557], [6.972, 10.045, 9.88], [9.107, 11.531, 5.47], [10.326, 5.275, 5.205], [8.966, 9.052, 6.387], [6.462, 7.495, 10.133], [2.668, 4.442, 8.555], [7.563, 5.38, 3.685], [4.084, 2.215, 8.394], [3.407, 6.054, 10.292], [6.682, 5.236, 11.279], [6.701, 10.378, 5.888], [2.384, 7.346, 1.234], [1.168, 7.607, 9.691], [7.498, 2.65, 3.518], [0.672, 6.143, 3.364], [11.207, 4.48, 7.237], [8.121, 11.209, 7.878], [10.282, 6.708, 7.153], [8.818, 1.325, 2.073], [4.725, 2.477, 10.963], [6.839, 3.911, 5.793], [1.909, 10.543, 5.322], [8.288, 3.18, 11.26], [2.195, 11.3, 7.861], [10.665, 1.976, 6.29], [3.14, 9.26, 9.175], [2.972, 6.982, 7.859], [5.084, 5.444, 8.153], [6.327, 1.058, 9.373], [9.999, 5.144, 1.864], [8.576, 8.122, 8.738], [3.046, 1.832, 4.309], [7.582, 7.285, 1.04]], "Si": [[1.282, 10.455, 6.814], [1.161, 10.836, 3.892], [3.512, 0.86, 3.095], [2.91, 3.095, 7.719], [0.735, 3.204, 0.582], [8.261, 10.526, 6.41], [2.102, 8.186, 8.498], [3.698, 2.825, 0.618], [8.006, 4.602, 10.567], [6.416, 6.814, 0.036], [4.157, 4.747, 2.882], [3.615, 5.751, 8.707], [5.504, 9.66, 6.802], [3.925, 7.493, 1.812], [10.641, 0.475, 5.656], [7.077, 8.594, 9.174], [8.946, 7.634, 7.213], [3.48, 10.764, 8.69], [0.227, 3.092, 6.616], [10.469, 5.627, 0.418], [7.524, 11.489, 9.367], [4.792, 1.494, 9.677], [2.6, 3.267, 4.833], [6.884, 3.996, 4.167]], "Zr": [[1.684, 6.434, 11.147], [9.299, 1.622, 0.21], [11.105, 4.415, 3.501], [0.135, 7.728, 2.501], [8.036, 7.171, 2.957], [5.269, 9.661, 3.897], [6.841, 5.067, 7.367]]}}, "run_times": ["melt and quench on the learned potential PET-MAD-S 1.6 (with VASP's single points, to correct its pressure), 6 runs (98 to 100 atoms): 2,678 to 8,855 s each on 4 vCPUs (AMD EPYC, Intel Xeon).", "r²SCAN+rVV10 relaxation in VASP, 6 runs (98 to 100 atoms): 296 to 762 s each on 16 vCPUs (AMD EPYC, Intel Xeon).", "r²SCAN response to a field in VASP, 4 runs (98 to 100 atoms): 759 to 3,387 s each on 16 vCPUs (AMD EPYC, Intel Xeon).", "r²SCAN+rVV10 force constants in VASP, 4 runs (98 to 100 atoms): 410 to 549 s each on 16 vCPUs (AMD EPYC).", "r²SCAN+rVV10 elastic constants in VASP, 5 runs (98 to 100 atoms): 665 to 994 s each on 16 vCPUs (AMD EPYC, Intel Xeon).", "HSE06 levels in VASP, 4 runs (98 to 100 atoms): 159 to 238 s each on 16 vCPUs (AMD EPYC, Intel Xeon).", "r²SCAN optical spectrum in VASP, 4 runs (98 to 100 atoms): 718 to 1,317 s each on 16 vCPUs (AMD EPYC).", "r²SCAN response to a field in VASP (again, by damped steps, as the Born charges had missed their sum rule) (98 atoms): 1,080 s on 16 vCPUs (Intel Xeon).", "r²SCAN+rVV10 elastic constants in VASP, with no result: 1,149 s on 16 vCPUs (AMD EPYC)."]}